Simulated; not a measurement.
{"formula": "YMgZn4", "space_group": "P6/mmm", "property": "optical response and colour of a metal", "method": {"name": "r²SCAN", "program": "dft", "known_error": "In our tests on 21 metals, its reflectance near 633 nm missed the measured one by 4 percentage points in the median, but by 19 to 28 in copper, TiN and AuAl₂, and in an earlier test by 38 in VN."}, "notes": ["The spectrum is that of independent particles, without local fields or spin–orbit coupling. The free electrons' damping isn't calculated, but taken as 0.1 eV. The transitions between bands are smeared by 0.1 eV, and their lifetimes, which would smooth peaks and dips, are left out.", "A reflectance is a flat surface's at normal incidence, and the colour is that of its mirror reflection in daylight. They and ε are means over polarisations. The film is free-standing and has that mean ε, and the sunlight is AM1.5G. The sphere is far smaller than the wavelength, and a value for a range is a mean over photon energy. The dip is the lowest clear local minimum from 390 to 750 nm, and its place is only rough.", "The lowest plasmon is taken as the first energy at which ε₁ rises through zero with an ε₂ under 2, or under 5 if that zero is sharp. The strongest peak of energy loss can lie far higher. Over 8 eV ε₁ often grazes zero, so the plasmon can be many eV wide, and another zero could have counted. Its energy hasn't been tested against measurement."], "structure": {"cell": {"a": 4.299, "c": 6.817}, "sites": [["Y", "1a", 0, 0, 0], ["Mg", "1b", 0, 0, 0.5], ["Zn", "4h", "1/3", "2/3", 0.2833]], "relaxed_in": "r²SCAN", "starting_structure": "a calculated one from the Alexandria database"}, "values": {"unscreened_plasma_energy_of_free_electrons_eV": 5.84, "least_unscreened_plasma_energy_over_polarisations_eV": 5.5, "polarisation_of_plasmon_and_onset": "none, as they are those of the mean ε", "lowest_plasmon_eV": 13.03, "interband_onset_eV": null, "reflectance_percent": {"450 nm": 56, "550 nm": 48, "633 nm": 51, "650 nm": 55}, "permittivity_at_633_nm": {"ε1": -3.4, "ε2": 10}, "dip_in_reflectance": {"wavelength_nm": 580, "reflectance_percent": 45}, "interband_ε2": {"0.5 eV": 43, "0.75 eV": 50, "1 eV": 52, "1.25 eV": 27, "1.5 eV": 12, "2 eV": 10, "3 eV": 15, "5 eV": 7.9}, "plasmonic_quality_−ε1/ε2_at_633_nm": 0.33, "colour_CIELAB": {"L*": 75, "a*": 2, "b*": -7, "C*": 8}, "sunlight_absorbed_by_an_opaque_piece_percent": 33, "daylight_through_a_10_nm_film_percent": 31, "width_of_hyperbolic_range_eV": 0.0, "absorption_of_a_small_sphere_in_water_um2_per_um3": {"400 to 700 nm": 18, "700 to 1350 nm": 4.2}, "mean_interband_ε2_from_800_to_2500_nm": 38}, "ground_state": {"method": "r²SCAN", "program": "dft", "energy_above_hull_meV_per_atom": 0, "magnetic_order": "none"}, "notes_on_the_results": {"notes": ["The free electrons' plasma energy is 5.84 eV (6.0 across c and 5.5 along c). The mean ε₁ first rises through zero at 2.12 eV, but with an ε₂ of 12 that is too damped to count as a plasmon. The lowest zero that is sharp, or has little loss, is the plasmon at 13.03 eV.", "Up to 8 eV, the mean ε₂ of the transitions between bands has local peaks of 55 at 0.9 eV and 17 at 2.6 eV. It is already over 1 at 0.3 eV, the lowest energy that is looked at, so no onset is given. A clear window, in which it stays under 1 just above the plasmon, is looked for only where the plasmon lies under 5 eV.", "At 633 nm, depending on the polarisation, it reflects 49% across c and 53% along c, a contrast of 3 points by the unrounded values.", "Between 0.5 and 5 eV, a small sphere of it in water absorbs with its most prominent peak at 1.93 eV, where its cross-section for each volume is 21 μm² per μm³ and ε is −4.1 + 8.8i. By 5 eV that cross-section has risen further, to 59. The sphere's plasmon needs ε₁ near −3.5 and a small ε₂.", "From 2.07 eV to 2.36 eV, ε₁ is negative for one polarisation and positive for another, and that is the widest of several such stretches. But to count as hyperbolic it has to be larger in size than ε₂ in both, and no such range is 0.05 eV wide. Within that stretch it comes nearest at 2.17 eV, where ε is 2.2 + 13i across c and −2.0 + 12i along c."]}, "run_times": {"this_property": ["r²SCAN single point with independent-particle optics (6 atoms, 700 k-points, 38 empty bands, k·p interpolation between the k-points): 9.3 min on 4 vCPUs (AMD EPYC)."]}}